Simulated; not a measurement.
{"formula": "Ca2MnIr4Si3", "space_group": "P-4m2", "property": "relaxed structure and formation energy", "method": {"name": "r²SCAN", "program": "our DFT code", "known_error": "On magnetic metals in our tests, it missed measured formation enthalpies by 0.08 eV per atom and volumes by 2% on average. Its competing phases and elements may have used any of our builds. Put on one zero, their energies agreed within 0.13 meV per atom in nine of ten, but about one magnetic run in fifty ended in another state."}, "notes": ["A learned potential took the relaxation's first steps, and DFT finished it. No distortion of lower symmetry was looked for, except any that an order of spins or orbitals brings, so the crystal may be unstable against one.", "The values with spin–orbit coupling rest on a further run, with no atom moved and the spins started along c. All the others leave it out. In our tests on six compounds, our DFT code and VASP differed by 0.01 eV per atom on average in the coupling's effect on the formation energy.", "The hull is built from a list of measured and predicted phases of these elements, in the same method. Most of those were relaxed by a learned potential and then loosely by DFT, which in a few left the potential's cell as it was.", "In our tests the cohesive energies of 22 transition metals missed by 0.4 eV per atom on average, and a compound carries its elements' errors in proportion.", "The states at the Fermi level are averaged over about 0.1 eV.", "A label such as Ir1 counts that element's sites, in the structure's order.", "The formation energy is relative to fcc Ca, antiferromagnetic δ-Mn (lower in r²SCAN than its usual form), fcc Ir and diamond Si.", "Our list of phases has no other structure of this formula, so none was compared.", "r²SCAN can give a metal moments that are too large, or that the real one lacks, and can choose the wrong order."], "structure": {"cell": {"a": 4.117, "c": 9.987}, "sites": [["Ca", "2g", 0, 0.5, 0.2515], ["Mn", "1a", 0, 0, 0], ["Ir", "1c", 0.5, 0.5, 0.5], ["Ir", "1d", 0, 0, 0.5], ["Ir", "2g", 0, 0.5, 0.865], ["Si", "1b", 0.5, 0.5, 0], ["Si", "2g", 0, 0.5, 0.6246]], "relaxed_in": "r²SCAN", "before_relaxation": {"source": "a calculated one from the Alexandria database", "space_group": "P-4m2", "cell": {"a": 4.106, "c": 10.198}, "sites": [["Ca", "2g", 0, 0.5, 0.2526], ["Mn", "1a", 0, 0, 0], ["Ir", "1c", 0.5, 0.5, 0.5], ["Ir", "1d", 0, 0, 0.5], ["Ir", "2g", 0, 0.5, 0.8629], ["Si", "1b", 0.5, 0.5, 0], ["Si", "2g", 0, 0.5, 0.6254]]}}, "values": {"formation_energy_eV_per_atom": -0.899, "energy_above_hull_meV_per_atom": 0, "cohesive_energy_eV_per_atom": 5.89, "band_gap_eV": 0.0, "states_at_fermi_level_per_eV_per_atom": 0.31, "unenhanced_sommerfeld_coefficient_mJ_per_K2_per_mol_of_atoms": 0.74, "density_g_per_cm3": 9.69, "volume_Å3_per_atom": 16.93, "magnetic_order": "antiferromagnetic", "kind_of_order_is_decided_in_this_method": true, "net_moment_μB_per_formula_unit": 0.0, "formation_energy_with_spin_orbit_eV_per_atom": -0.878, "band_gap_with_spin_orbit_eV": 0.0, "states_at_fermi_level_with_spin_orbit_per_eV_per_atom": 0.35, "dimensions_of_bonding": 3, "is_polar": false, "nearest_neighbours_Å": {"Ir–Si": 2.4, "Mn–Ir": 2.46, "Ca–Ir": 3.14}, "neighbours": {"Ca": "8 Ir (4 at 3.14 and 4 at 3.22 Å), 6 Si (4 at 3.16 and 2 at 3.25 Å) and 2 Mn at 3.25 Å [1 more Si at 3.73 Å]", "Mn": "4 Ir at 2.46 Å, 4 Si at 2.91 Å and 4 Ca at 3.25 Å [distorted cuboctahedron]", "Ir1 and Ir2": "4 Si at 2.41 Å, 4 Ir at 2.91 Å and 4 Ca at 3.22 Å", "Ir3": "3 Si (1 at 2.40 and 2 at 2.46 Å), 2 Mn at 2.46 Å and 4 Ca at 3.14 Å", "Si1": "4 Ir at 2.46 Å, 4 Mn at 2.91 Å and 4 Ca at 3.25 Å [distorted cuboctahedron]", "Si2": "5 Ir (1 at 2.40 and 4 at 2.41 Å) and 4 Ca at 3.16 Å [1 more Ca at 3.73 Å]"}, "shortest_distances_of_other_pairs_Å": {"Si–Si": 3.83}, "lowest_mixture_of_other_formulas": [{"formula": "CaIr2Si2", "space_group": "I4/mmm", "share_of_atoms": 0.667, "formation_energy_eV_per_atom": -1.022, "structure_is_by_analogy": true}, {"formula": "Ca2Ir2Si", "space_group": "C2/c", "share_of_atoms": 0.167, "formation_energy_eV_per_atom": -0.807, "structure_is_from": "the Materials Project"}, {"formula": "Mn2Ir", "space_group": "Cmcm", "share_of_atoms": 0.1, "formation_energy_eV_per_atom": -0.408, "structure_is_from": "Alexandria"}, {"formula": "MnIr", "space_group": "P4/mmm", "share_of_atoms": 0.067, "formation_energy_eV_per_atom": -0.471, "structure_is_by_analogy": true}], "energy_above_that_mixture_meV_per_atom": -11}, "run_times": {"relaxation_and_ground_state": ["The learned potential PET-OMat, first guess at the structure, which DFT may not use (10 atoms): 10 s on 4 vCPUs (AMD EPYC).", "Our DFT code, r²SCAN single point, 4 runs (10 atoms, spin-polarised): from 12 s (64 k-points) to 40 s (512 k-points, light settings) on 4 vCPUs (AMD EPYC), summing to 95 s.", "Our DFT code, r²SCAN single point, 9 runs (spin-polarised): from 14 s (20 atoms, 128 k-points, light settings) to 89 s (40 atoms, 128 k-points, light settings) on 16 vCPUs (AMD EPYC), summing to 4.7 min.", "Our DFT code, r²SCAN relaxation, 2 runs (spin-polarised, 5 steps): 18 s (10 atoms, 256 k-points) and 30 s (20 atoms, 128 k-points) on 16 vCPUs (AMD EPYC).", "Our DFT code, r²SCAN single point with band energies (20 atoms, 294 k-points, bands at 88 k-points, spin-polarised): 83 s on 16 vCPUs (AMD EPYC).", "Our DFT code, r²SCAN single point with density of states (20 atoms, 75 k-points, 600-point k-mesh for the density of states, spin-polarised): 39 s on 16 vCPUs (AMD EPYC).", "Our DFT code, r²SCAN+SOC single point with density of states (20 atoms, 75 k-points, 600-point k-mesh for the density of states): 86 s on 16 vCPUs (AMD EPYC).", "Together these used 2.5 vCPU-hours."]}}